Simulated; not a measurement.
{"formula": "HfNbZn2", "space_group": "P4/mmm", "property": "optical response and colour of a metal", "method": {"name": "r²SCAN", "program": "dft", "known_error": "In our tests on 21 metals, its reflectance near 633 nm missed the measured one by 4 percentage points in the median, but by 19 to 28 in copper, TiN and AuAl₂, and in an earlier test by 38 in VN."}, "notes": ["The spectrum is that of independent particles, without local fields or spin–orbit coupling. The free electrons' damping isn't calculated, but taken as 0.1 eV. The transitions between bands are smeared by 0.1 eV, and their lifetimes, which would smooth peaks and dips, are left out.", "A reflectance is a flat surface's at normal incidence, and the colour is that of its mirror reflection in daylight. They and ε are means over polarisations. The film is free-standing and has that mean ε, and the sunlight is AM1.5G. The sphere is far smaller than the wavelength, and a value for a range is a mean over photon energy. The dip is the lowest clear local minimum from 390 to 750 nm, and its place is only rough.", "The lowest plasmon is taken as the first energy at which ε₁ rises through zero with an ε₂ under 2, or under 5 if that zero is sharp. The strongest peak of energy loss can lie far higher. Over 8 eV ε₁ often grazes zero, so the plasmon can be many eV wide, and another zero could have counted. Its energy hasn't been tested against measurement."], "structure": {"cell": {"a": 4.138, "c": 3.911}, "sites": [["Hf", "1a", 0, 0, 0], ["Nb", "1c", 0.5, 0.5, 0], ["Zn", "2e", 0, 0.5, 0.5]], "relaxed_in": "r²SCAN", "starting_structure": "a calculated one from the Alexandria database"}, "values": {"unscreened_plasma_energy_of_free_electrons_eV": 4.84, "least_unscreened_plasma_energy_over_polarisations_eV": 3.7, "polarisation_of_plasmon_and_onset": "across c", "lowest_plasmon_eV": 16.36, "interband_onset_eV": null, "reflectance_percent": {"450 nm": 48, "550 nm": 46, "633 nm": 46, "650 nm": 47}, "permittivity_at_633_nm": {"ε1": 1.5, "ε2": 14}, "dip_in_reflectance": {"wavelength_nm": 590, "reflectance_percent": 44}, "interband_ε2": {"0.5 eV": 74, "0.75 eV": 38, "1 eV": 28, "1.25 eV": 21, "1.5 eV": 17, "2 eV": 14, "3 eV": 18, "5 eV": 7.6}, "colour_CIELAB": {"L*": 74, "a*": -1, "b*": -2, "C*": 2}, "sunlight_absorbed_by_an_opaque_piece_percent": 43, "daylight_through_a_10_nm_film_percent": 28, "width_of_hyperbolic_range_eV": 0.0, "absorption_of_a_small_sphere_in_water_um2_per_um3": {"400 to 700 nm": 14, "700 to 1350 nm": 6.6}, "mean_interband_ε2_from_800_to_2500_nm": 32}, "ground_state": {"method": "r²SCAN", "program": "dft", "energy_above_hull_meV_per_atom": 52, "magnetic_order": "none"}, "notes_on_the_results": {"notes": ["The free electrons' plasma energy is 4.84 eV (5.3 across c and 3.7 along c). The plasmon is given for light polarised across c, where the crystal conducts best. That polarisation's ε₁ first rises through zero at 1.87 eV, but with an ε₂ of 15 that is too damped to count as a plasmon. The lowest zero that is sharp, or has little loss, is the plasmon at 16.36 eV.", "Up to 8 eV, the mean ε₂ of the transitions between bands has a local peak of 18 at 2.9 eV. For light polarised across c, the ε₂ of the transitions between bands is already over 1 at 0.3 eV, the lowest energy that is looked at, so no onset is given. A clear window, in which it stays under 1 just above the plasmon, is looked for only where the plasmon lies under 5 eV.", "At 633 nm, depending on the polarisation, it reflects 48% across c and 43% along c, a contrast of 5 points.", "The absorption of a small sphere of it in water has no strong, clear peak between 0.5 and 5 eV, but rises to 61 μm² per μm³ by 5 eV. The sphere's plasmon needs ε₁ near −3.5 and a small ε₂.", "From 4.99 eV to 7.65 eV, ε₁ is negative for one polarisation and positive for another, and that is the widest of several such stretches. But to count as hyperbolic it has to be larger in size than ε₂ in both, and no such range is 0.05 eV wide. Within that stretch it comes nearest at 7.40 eV, where ε is −2.0 + 7.1i across c and 2.3 + 7.9i along c."]}, "run_times": {"this_property": ["r²SCAN single point with independent-particle optics (4 atoms, 864 k-points, 64 bands, k·p interpolation between the k-points): 37 s on 4 vCPUs (AMD EPYC)."]}}